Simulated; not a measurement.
{"formula": "Ba3Sn2As4", "space_group": "C2/c", "property": "effective masses", "method": {"name": "r²SCAN+rVV10 without spin–orbit coupling or phonons, as the bare bands' conductivity masses, averaged over each edge's carriers at 300 K", "program": "The DFT code and BoltzTraP2 26.3.1", "known_error": "In our tests against HSE06 with spin–orbit coupling, r²SCAN's mean masses were 8% off for the electrons of 12 semiconductors and 13% off for the holes of nine, which were mostly too light."}, "notes": ["A carrier's mass is the harmonic mean over directions.", "The distance to the next band is the least at one k-point, among the states within 0.1 eV of the edge.", "Coordinates of k are in the reciprocal axes of the conventional cell."], "caution": "The crystal's structure or ground state is in some doubt; see the notes after the results.", "values": {"electron_mass_mₑ": 0.46, "electron_masses_by_direction_mₑ": {"along b": 0.24, "at 12° from a": 0.5, "at 12° from the normal to the ab plane": 3.9}, "electron_density_of_states_mass_mₑ": 0.78, "effective_density_of_conduction_states_at_300_K_per_cm3": 1.7e+19, "conduction_bottom_at": "Γ", "distance_to_the_next_conduction_band_eV": 0.57, "hole_mass_mₑ": 1.1, "hole_masses_by_direction_mₑ": {"at 13° from [10−1]": 0.9, "at 4° from [101]": 0.98, "along b": 2.0}, "hole_density_of_states_mass_mₑ": 2.0, "effective_density_of_valence_states_at_300_K_per_cm3": 7.1e+19, "valence_top_at": "near k = (0.37, 0, −0.43)", "distance_to_the_next_valence_band_eV": 0.13}, "structure": {"cell": {"a": 10.062, "b": 17.969, "c": 7.806, "beta": 121.5}, "sites": [["Ba", "4e", 0, 0.0607, 0.25], ["Ba", "4e", 0, 0.5631, 0.25], ["Ba", "4e", 0, 0.8128, 0.25], ["Sn", "8f", 0.1616, 0.3242, 0.3454], ["As", "8f", 0.2423, 0.0599, 0.7507], ["As", "8f", 0.2449, 0.1937, 0.2651]], "relaxed_in": "r²SCAN+rVV10", "starting_structure": "a calculated one from the Open Quantum Materials Database"}, "ground_state": {"method": "r²SCAN+rVV10", "program": "dft", "energy_above_hull_meV_per_atom": 22, "magnetic_order": "none"}, "notes_on_the_results": {"notes": ["The remaining notes are on the crystal's structure and ground state.", "The crystal lies 22 meV per atom above another structure of this formula, a measured one (COD 7223828) in space group P2_1/c.", "At its size, the gap in r²SCAN+rVV10 is typically 20 to 40% too narrow, by our tests, and can be under half the real one."]}, "run_times": {"this_property": ["r²SCAN+rVV10 single point with band energies, 7 runs (18 atoms, 36 k-points): from 6 s (bands at 1 k-point) to 64 s (bands at 320 k-points) on 16 vCPUs (AMD EPYC), summing to 4.6 min.", "BoltzTraP2, band interpolation and Boltzmann transport (18 atoms, 6 bands, 737 irreducible k-points): 16 s on 4 vCPUs (AMD EPYC).", "Together these used 74 vCPU-minutes."]}}